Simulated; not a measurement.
{"formula": "Ag2In2Te3Se", "space_group": "C2", "property": "band gap under pressure", "method": {"name": "r²SCAN+rVV10, from cells of slightly less and more volume with the shape and atoms relaxed, at 0 K", "program": "dft", "known_error": "In our tests of r²SCAN on nine mostly stiff crystals without moments, the gap's dE/d ln V was on average 1.0 eV from the measured one and its dE/dP 7 meV per GPa, though a soft crystal's error per GPa can be many times that."}, "notes": ["The remaining notes are on the crystal's structure and ground state.", "The ground state's two gaps alone don't show whether spin–orbit coupling has inverted the bands.", "r²SCAN+rVV10 puts Cu's and Ag's filled d levels too high, so such a compound's gap is typically 0.6 to 1.1 eV too narrow, and can close.", "With spin–orbit coupling a gap in r²SCAN+rVV10 is usually too narrow, unless the bands are inverted, so it needn't be nearer the real one than the gap without."], "caution": "Some of these results are doubtful; see the notes after them.", "values": {"gap_slope_with_pressure_meV_per_GPa": 43.3, "gap_slope_with_log_volume_eV": -2.01, "least_direct_gap_slope_with_log_volume_eV": -2.01, "hydrostatic_bulk_modulus_GPa": 46.4}, "structure": {"cell": {"a": 13.976, "b": 6.409, "c": 6.364, "beta": 116.45}, "sites": [["Ag", "4c", 0.1182, 0, 0.8542], ["In", "4c", 0.1224, 0.4797, 0.381], ["Te", "2a", 0, 0.739, 0], ["Te", "4c", 0.2503, 0.7358, 0.7579], ["Se", "2b", 0, 0.2464, 0.5]], "relaxed_in": "r²SCAN+rVV10", "starting_structure": "a calculated one from the Open Quantum Materials Database"}, "ground_state": {"method": "r²SCAN+rVV10", "program": "dft", "energy_above_hull_meV_per_atom": 6, "band_gap_eV": 0.5, "band_gap_with_spin_orbit_eV": 0.35, "magnetic_order": "none"}, "notes_on_the_results": {"notes": ["With 2% less and more volume (steps of 0.02 in ln V), and the shape and atoms relaxed, the pressure changes by +0.97 and −0.88 GPa, which is a bulk modulus of 46.4 GPa. Each 1% of volume changes a by 0.34%, b by 0.31% and c by 0.35%, and the angles too.", "The r²SCAN+rVV10 gap changes by +42 meV when squeezed and by −39 meV when stretched, so dE/d ln V is −2.01 eV and dE/dP is 43.3 meV per GPa.", "The gap stays direct, so the least direct gap has nearly the same slope.", "Spin–orbit coupling may invert the bands, and these values, which leave it out, could then be far off."]}, "run_times": {"this_property": ["r²SCAN+rVV10 relaxation in a fixed cell, 7 runs (8 atoms, 147 k-points): from 37 s (3 steps) to 3.2 min (5 steps) on 16 vCPUs, summing to 9.8 min.", "r²SCAN+rVV10 single point with band energies, 3 runs (8 atoms, 96 k-points, bands at 58 k-points): 24 to 30 s each on 16 vCPUs (Intel Xeon), summing to 78 s.", "Together these used 3.0 vCPU-hours."]}}